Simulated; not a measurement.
{"series": "Core levels of the products of the adsorption of compounds of Al on Ir(111), with a quarter layer of O in fcc hollows (2×2)", "what_changes": "the ligands", "about": "These values are gathered from the members' own records, and the series may have further members that aren't given here. A pair of members is compared in the methods that have both. The methods disagree on it if two put it in opposite orders, each by more than any stated margin, and it's otherwise too close to tell if one is within that margin. Signs are counted likewise. A percentage is null where the mean size is within the margin. Agreement between methods doesn't show that they're right.", "quantities": [{"quantity": "Al 2p3/2 binding energy from the Fermi level, in eV", "methods_and_checks": ["Plane-wave PAW DFT in VASP 6.6.1, as the difference of total energies with and without a core hole, corrected on a surface for the hole's periodic images. Each functional takes the same structure, which r²SCAN+rVV10 in our DFT code relaxed, mostly from a learned potential's proposal. Each element's binding energies are tied to one measured line, so the functionals' agreement on their size shows little, and it's their changes between members that test them. The runs have a frozen core, and on our test molecules r²SCAN's 2p shifts of Al, Si, P and S were on average 6 to 7% larger than all-electron PySCF's, by up to 0.6 eV, and some metals' were off by as large a share or more. A small shift whose initial- and final-state parts nearly cancel can be off by a larger one. A member with unlike atoms of an element gives the sort that its note names. Unless the quantity names an element, that atom can be of another element from one member to the next, as the one that binds comes first. Outside metals each face has its own zero, its vacuum level, so a change of binding energy between faces includes that of their potentials, and spectra wouldn't show it as it stands. Members can differ in their site and coverage, and their own records have the known errors."], "members": [{"member": "AlMeCl2", "note": "2p3/2 of Al in AlCl2, bonded to 2 Cl, and to O and Ir of the surface; its sort is unchecked against measurements", "r²SCAN": 73.28, "RPBE": 73.29, "PBEsol": 73.19}, {"member": "AlHMe2", "note": "2p3/2 of Al in CH3Al, bonded to C, and to O and 2 Ir of the surface; its sort is unchecked against measurements", "r²SCAN": 72.6, "RPBE": 72.66, "PBEsol": 72.59}, {"member": "AlMe2Cl", "note": "2p3/2 of Al in CH3AlCl, bonded to Cl and C, and to O and 2 Ir of the surface; its sort is unchecked against measurements", "r²SCAN": 73.45, "RPBE": 73.45, "PBEsol": 73.35}, {"member": "AlH3(NMe3)", "note": "2p3/2 of Al in C3H11AlN, bonded to 2 H and N, and to O and 2 Ir of the surface; its sort is unchecked against measurements", "r²SCAN": 73.08, "RPBE": 73.12, "PBEsol": 73.0}, {"member": "AlMe2(OiPr)", "note": "2p3/2 of Al in C4H10AlO, bonded to O and C, and to O and Ir of the surface; its sort is unchecked against measurements", "r²SCAN": 72.46, "RPBE": 72.54, "PBEsol": 72.45}, {"member": "AlEt3", "note": "2p3/2 of Al in C4H10Al, bonded to 2 C, and to O and 2 Ir of the surface; its sort is unchecked against measurements", "r²SCAN": 72.71, "RPBE": 72.77, "PBEsol": 72.68}], "agreement": {"margin": 0.1, "all methods": {"on_each_member's_sign": {"agree": 6, "disagree": 0}, "on_each_pair's_order": {"agree": 14, "disagree": 0, "too_close_to_tell": 1}}, "RPBE against r²SCAN": {"on_each_member's_sign": {"agree": 6, "disagree": 0}, "on_each_pair's_order": {"agree": 15, "disagree": 0}, "mean_difference": 0.0417, "mean_absolute_difference_as_percent_of_the_mean_size": 0.1, "mean_absolute_difference_in_changes_between_members_as_percent_of_their_mean_size": 7.7}, "PBEsol against r²SCAN": {"on_each_member's_sign": {"agree": 6, "disagree": 0}, "on_each_pair's_order": {"agree": 14, "disagree": 0, "too_close_to_tell": 1}, "mean_difference": -0.0533, "mean_absolute_difference_as_percent_of_the_mean_size": 0.1, "mean_absolute_difference_in_changes_between_members_as_percent_of_their_mean_size": 10.1}}}, {"quantity": "shift of the named atom's line from the free molecule's, in eV", "methods_and_checks": ["Plane-wave PAW DFT in VASP 6.6.1, as the difference of total energies with and without a core hole, corrected on a surface for the hole's periodic images. Each functional takes the same structure, which r²SCAN+rVV10 in our DFT code relaxed, mostly from a learned potential's proposal. Each element's binding energies are tied to one measured line, so the functionals' agreement on their size shows little, and it's their changes between members that test them. The runs have a frozen core, and on our test molecules r²SCAN's 2p shifts of Al, Si, P and S were on average 6 to 7% larger than all-electron PySCF's, by up to 0.6 eV, and some metals' were off by as large a share or more. A small shift whose initial- and final-state parts nearly cancel can be off by a larger one. A member with unlike atoms of an element gives the sort that its note names. Unless the quantity names an element, that atom can be of another element from one member to the next, as the one that binds comes first. Outside metals each face has its own zero, its vacuum level, so a change of binding energy between faces includes that of their potentials, and spectra wouldn't show it as it stands. Members can differ in their site and coverage, and their own records have the known errors."], "members": [{"member": "AlMeCl2", "note": "2p3/2 of Al in AlCl2, bonded to 2 Cl, and to O and Ir of the surface; counted from free AlMeCl2's Al bonded to C and 2 Cl; its sort is unchecked against measurements", "r²SCAN": -2.55, "RPBE": -2.61, "PBEsol": -2.46}, {"member": "AlHMe2", "note": "2p3/2 of Al in CH3Al, bonded to C, and to O and 2 Ir of the surface; counted from free AlHMe2's Al bonded to H and 2 C; its sort is unchecked against measurements", "r²SCAN": -1.5, "RPBE": -1.62, "PBEsol": -1.45}, {"member": "AlMe2Cl", "note": "2p3/2 of Al in CH3AlCl, bonded to Cl and C, and to O and 2 Ir of the surface; counted from free AlMe2Cl's Al bonded to 2 C and Cl; its sort is unchecked against measurements", "r²SCAN": -1.29, "RPBE": -1.41, "PBEsol": -1.28}, {"member": "AlH3(NMe3)", "note": "2p3/2 of Al in C3H11AlN, bonded to 2 H and N, and to O and 2 Ir of the surface; counted from free AlH3(NMe3)'s Al bonded to 3 H and N; its sort is unchecked against measurements", "r²SCAN": 0.31, "RPBE": 0.13, "PBEsol": 0.31}, {"member": "AlMe2(OiPr)", "note": "2p3/2 of Al in C4H10AlO, bonded to O and C, and to O and Ir of the surface; counted from free AlMe2(OiPr)'s Al bonded to O and 2 C; its sort is unchecked against measurements", "r²SCAN": -1.27, "RPBE": -1.34, "PBEsol": -1.19}, {"member": "AlEt3", "note": "2p3/2 of Al in C4H10Al, bonded to 2 C, and to O and 2 Ir of the surface; counted from free AlEt3's Al bonded to 3 C; its sort is unchecked against measurements", "r²SCAN": -0.49, "RPBE": -0.61, "PBEsol": -0.46}], "agreement": {"margin": 0.1, "all methods": {"on_each_member's_sign": {"agree": 6, "disagree": 0}, "on_each_pair's_order": {"agree": 14, "disagree": 0, "too_close_to_tell": 1}}, "RPBE against r²SCAN": {"on_each_member's_sign": {"agree": 6, "disagree": 0}, "on_each_pair's_order": {"agree": 14, "disagree": 0, "too_close_to_tell": 1}, "mean_difference": -0.112, "mean_absolute_difference_as_percent_of_the_mean_size": 9.0, "mean_absolute_difference_in_changes_between_members_as_percent_of_their_mean_size": 4.3}, "PBEsol against r²SCAN": {"on_each_member's_sign": {"agree": 6, "disagree": 0}, "on_each_pair's_order": {"agree": 14, "disagree": 0, "too_close_to_tell": 1}, "mean_difference": 0.0433, "mean_absolute_difference_as_percent_of_the_mean_size": 3.5, "mean_absolute_difference_in_changes_between_members_as_percent_of_their_mean_size": 3.9}}}, {"quantity": "Cl 2p3/2 binding energy from the Fermi level, in eV", "methods_and_checks": ["Plane-wave PAW DFT in VASP 6.6.1, as the difference of total energies with and without a core hole, corrected on a surface for the hole's periodic images. Each functional takes the same structure, which r²SCAN+rVV10 in our DFT code relaxed, mostly from a learned potential's proposal. Each element's binding energies are tied to one measured line, so the functionals' agreement on their size shows little, and it's their changes between members that test them. The runs have a frozen core, and on our test molecules r²SCAN's 2p shifts of Al, Si, P and S were on average 6 to 7% larger than all-electron PySCF's, by up to 0.6 eV, and some metals' were off by as large a share or more. A small shift whose initial- and final-state parts nearly cancel can be off by a larger one. A member with unlike atoms of an element gives the sort that its note names. Unless the quantity names an element, that atom can be of another element from one member to the next, as the one that binds comes first. Outside metals each face has its own zero, its vacuum level, so a change of binding energy between faces includes that of their potentials, and spectra wouldn't show it as it stands. Members can differ in their site and coverage, and their own records have the known errors."], "members": [{"member": "AlMeCl2", "note": "2p3/2 of Cl in AlCl2, bonded to Al, and to Ir of the surface; its sort is unchecked against measurements", "r²SCAN": 198.42, "RPBE": 198.49, "PBEsol": 198.5}, {"member": "AlMe2Cl", "note": "2p3/2 of Cl in CH3AlCl, bonded to Al; its sort is unchecked against measurements", "r²SCAN": 198.41, "RPBE": 198.5, "PBEsol": 198.46}], "agreement": {"margin": 0.1, "all methods": {"on_each_member's_sign": {"agree": 2, "disagree": 0}, "on_each_pair's_order": {"agree": 0, "disagree": 0, "too_close_to_tell": 1}}, "RPBE against r²SCAN": {"on_each_member's_sign": {"agree": 2, "disagree": 0}, "on_each_pair's_order": {"agree": 0, "disagree": 0, "too_close_to_tell": 1}, "mean_difference": 0.08, "mean_absolute_difference_as_percent_of_the_mean_size": 0.0, "mean_absolute_difference_in_changes_between_members_as_percent_of_their_mean_size": null}, "PBEsol against r²SCAN": {"on_each_member's_sign": {"agree": 2, "disagree": 0}, "on_each_pair's_order": {"agree": 0, "disagree": 0, "too_close_to_tell": 1}, "mean_difference": 0.065, "mean_absolute_difference_as_percent_of_the_mean_size": 0.0, "mean_absolute_difference_in_changes_between_members_as_percent_of_their_mean_size": null}}}, {"quantity": "C 1s binding energy from the Fermi level, in eV", "methods_and_checks": ["Plane-wave PAW DFT in VASP 6.6.1, as the difference of total energies with and without a core hole, corrected on a surface for the hole's periodic images. Each functional takes the same structure, which r²SCAN+rVV10 in our DFT code relaxed, mostly from a learned potential's proposal. Each element's binding energies are tied to one measured line, so the functionals' agreement on their size shows little, and it's their changes between members that test them. The runs have a frozen core, and on our test molecules r²SCAN's 2p shifts of Al, Si, P and S were on average 6 to 7% larger than all-electron PySCF's, by up to 0.6 eV, and some metals' were off by as large a share or more. A small shift whose initial- and final-state parts nearly cancel can be off by a larger one. A member with unlike atoms of an element gives the sort that its note names. Unless the quantity names an element, that atom can be of another element from one member to the next, as the one that binds comes first. Outside metals each face has its own zero, its vacuum level, so a change of binding energy between faces includes that of their potentials, and spectra wouldn't show it as it stands. Members can differ in their site and coverage, and their own records have the known errors."], "members": [{"member": "AlMeCl2", "note": "1s of C in CH3, bonded to 3 H, and to O of the surface; its sort is unchecked against measurements", "r²SCAN": 285.3, "RPBE": 285.33, "PBEsol": 285.24}, {"member": "AlHMe2", "note": "1s of C in CH3, bonded to 3 H, and to O of the surface; its sort is unchecked against measurements", "r²SCAN": 285.55, "RPBE": 285.57, "PBEsol": 285.49}, {"member": "AlMe2Cl", "note": "1s of C in CH3AlCl, bonded to 3 H and Al, and to Ir of the surface; its sort is unchecked against measurements", "r²SCAN": 283.53, "RPBE": 283.64, "PBEsol": 283.66}, {"member": "AlH3(NMe3)", "note": "1s of C in C3H11AlN, bonded to 3 H and N; its own record has a doubt; its sort is unchecked against measurements. With a hole in every cell the work function is under 2 eV, so the species probably draws too many electrons.", "r²SCAN": 286.95, "RPBE": 286.98, "PBEsol": 286.87}, {"member": "AlMe2(OiPr)", "note": "1s of C in CH3, bonded to 3 H, and to O of the surface; its sort is unchecked against measurements", "r²SCAN": 285.57, "RPBE": 285.58, "PBEsol": 285.5}, {"member": "AlEt3", "note": "1s of C in C4H10Al, bonded to 2 H, C and Al, and to Ir of the surface; its sort is unchecked against measurements", "r²SCAN": 283.74, "RPBE": 283.83, "PBEsol": 283.91}], "agreement": {"margin": 0.1, "all methods": {"on_each_member's_sign": {"agree": 6, "disagree": 0}, "on_each_pair's_order": {"agree": 14, "disagree": 0, "too_close_to_tell": 1}}, "RPBE against r²SCAN": {"on_each_member's_sign": {"agree": 6, "disagree": 0}, "on_each_pair's_order": {"agree": 14, "disagree": 0, "too_close_to_tell": 1}, "mean_difference": 0.0483, "mean_absolute_difference_as_percent_of_the_mean_size": 0.0, "mean_absolute_difference_in_changes_between_members_as_percent_of_their_mean_size": 3.1}, "PBEsol against r²SCAN": {"on_each_member's_sign": {"agree": 6, "disagree": 0}, "on_each_pair's_order": {"agree": 14, "disagree": 0, "too_close_to_tell": 1}, "mean_difference": 0.005, "mean_absolute_difference_as_percent_of_the_mean_size": 0.0, "mean_absolute_difference_in_changes_between_members_as_percent_of_their_mean_size": 8.1}}}, {"quantity": "shift from the substrate's own line, of a surface atom that the species has changed, in eV", "methods_and_checks": ["Plane-wave PAW DFT in VASP 6.6.1, as the difference of total energies with and without a core hole, corrected on a surface for the hole's periodic images. Each functional takes the same structure, which r²SCAN+rVV10 in our DFT code relaxed, mostly from a learned potential's proposal. Each element's binding energies are tied to one measured line, so the functionals' agreement on their size shows little, and it's their changes between members that test them. The runs have a frozen core, and on our test molecules r²SCAN's 2p shifts of Al, Si, P and S were on average 6 to 7% larger than all-electron PySCF's, by up to 0.6 eV, and some metals' were off by as large a share or more. A small shift whose initial- and final-state parts nearly cancel can be off by a larger one. A member with unlike atoms of an element gives the sort that its note names. Unless the quantity names an element, that atom can be of another element from one member to the next, as the one that binds comes first. Outside metals each face has its own zero, its vacuum level, so a change of binding energy between faces includes that of their potentials, and spectra wouldn't show it as it stands. Members can differ in their site and coverage, and their own records have the known errors."], "members": [{"member": "AlMeCl2", "note": "4f7/2 of surface Ir bonded to 9 Ir, and to Al of the species; its sort is unchecked against measurements", "r²SCAN": -0.37, "RPBE": -0.36, "PBEsol": -0.37}, {"member": "AlHMe2", "note": "4f7/2 of surface Ir bonded to 9 Ir, and to Al of the species; its sort is unchecked against measurements", "r²SCAN": -0.4, "RPBE": -0.4, "PBEsol": -0.41}, {"member": "AlMe2Cl", "note": "4f7/2 of surface Ir bonded to 9 Ir, and to C and Al of the species; its sort is unchecked against measurements", "r²SCAN": -0.36, "RPBE": -0.35, "PBEsol": -0.36}, {"member": "AlH3(NMe3)", "note": "4f7/2 of surface Ir bonded to H and 9 Ir, and to Al of the species; its sort is unchecked against measurements", "r²SCAN": -0.02, "RPBE": -0.05, "PBEsol": -0.07}, {"member": "AlMe2(OiPr)", "note": "4f7/2 of surface Ir bonded to 9 Ir, and to O of the species; its sort is unchecked against measurements", "r²SCAN": -0.02, "RPBE": -0.04, "PBEsol": -0.03}, {"member": "AlEt3", "note": "4f7/2 of surface Ir bonded to 9 Ir, and to C and Al of the species; its sort is unchecked against measurements", "r²SCAN": -0.41, "RPBE": -0.4, "PBEsol": -0.4}], "agreement": {"margin": 0.1, "all methods": {"on_each_member's_sign": {"agree": 4, "disagree": 0, "too_close_to_tell": 2}, "on_each_pair's_order": {"agree": 8, "disagree": 0, "too_close_to_tell": 7}}, "RPBE against r²SCAN": {"on_each_member's_sign": {"agree": 4, "disagree": 0, "too_close_to_tell": 2}, "on_each_pair's_order": {"agree": 8, "disagree": 0, "too_close_to_tell": 7}, "mean_difference": -0.00333, "mean_absolute_difference_as_percent_of_the_mean_size": 5.1, "mean_absolute_difference_in_changes_between_members_as_percent_of_their_mean_size": 9.7}, "PBEsol against r²SCAN": {"on_each_member's_sign": {"agree": 4, "disagree": 0, "too_close_to_tell": 2}, "on_each_pair's_order": {"agree": 8, "disagree": 0, "too_close_to_tell": 7}, "mean_difference": -0.01, "mean_absolute_difference_as_percent_of_the_mean_size": 5.1, "mean_absolute_difference_in_changes_between_members_as_percent_of_their_mean_size": 11.0}}}]}